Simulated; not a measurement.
{"material": "amorphous SiO₂/largely crystalline HfO₂ with an oxide layer of 50% B and 50% Lu", "family": "dipole layers between amorphous silica and largely crystalline hafnia", "design": {"dopant": "B", "codopant": "Lu", "share": 50}, "added_cations_1e14_per_cm2": {"B": 3.63, "Lu": 3.63}, "method": "Learned potentials made this structure. NEP89 quenched the two films, and PET-MAD relaxed them, and then, with every mass set to 25 u, melted the middle of the stack at 5000 K, held it at 3200 K for 4.5 ps, cooled it to 1400 K in 9 ps and then to 100 K, and relaxed it. r²SCAN at 500 eV (PAW, Γ point, dipole correction) then relaxed it for up to 12 steps, towards 0.12 eV/Å. Atoms tagged 0 stayed where the potentials put them, and those tagged 2 moved as one body. The undoped stacks' and crystalline oxides' values were calculated beforehand in the DFT code, with the same PAW files. A threshold shift is the vacuum step of a blank, which is the same stack with a layer of HfO₂, less this stack's.", "check_against_measurements": "This method missed its check: for six elements, differences between mean shifts were 0.32 V off, where 0.25 was allowed and predicting no change gives 0.44. That supports a large change's direction, and not its size. The other quantities are unchecked. No measured shift was compared for B. No measured shift was compared for Lu.", "limits": "There is no silicon channel, gate metal or fixed charge, and the layer was put at the interface by hand. The potentials have no explicit long-range electrostatics. PET-MAD's energies favour large dipoles more than r²SCAN's do, so it probably exaggerates differences between layers. The slab's free faces can set its gap. The melt's height is fixed by an assumed volume for each oxide, which the added thickness mostly repeats.", "note": "This is one small glass. Its step scatters from glass to glass by 0.6 to 1.2 V, depending on the layer, so only the mean of many is a prediction. A state's shares are as the DFT code divides it among the atoms, and another division would give other shares.", "zero_of_the_shifts": "The blank only adds HfO₂ to HfO₂, which should shift nothing, yet its vacuum step lies 0.26 ± 0.05 V from that of the stack with no layer, for an unknown cause. So the zero of these shifts is unsure by about that much, and those from the blank were mostly more negative than the measured ones. This layer's mean shift is negative from the blank and positive from the stack with no layer, so the calculation doesn't show which way it moves a threshold.", "threshold_shift_of_all_cells_V": {"mean": -0.141, "standard_error": 0.079, "cells": 125, "mean_from_the_stack_with_no_layer": 0.133}, "r2SCAN": {"vacuum_step_hafnia_less_silica_eV": -0.563, "slab_gap_eV": 3.862, "highest_filled_state_shares": {"O": 0.96, "Si": 0.0, "Hf": 0.04, "Lu": 0.0, "B": 0.0}, "lowest_empty_state_shares": {"O": 0.51, "Si": 0.05, "Hf": 0.12, "Lu": 0.29, "B": 0.03}, "threshold_shift_V": -1.03, "largest_force_left_eV_per_angstrom": 0.099, "dopants": {"B": {"effective_coordination_number": 2.96, "oxygen_bond_angstrom": 1.374, "share_of_its_oxygens_on_Si": 0.42, "share_of_its_oxygens_on_Hf": 0.5}, "Lu": {"effective_coordination_number": 5.14, "oxygen_bond_angstrom": 2.198, "share_of_its_oxygens_on_Si": 0.41, "share_of_its_oxygens_on_Hf": 0.59}}, "Si_O_Si_bridges": 41, "oxygens_on_one_Si": 13, "O_O_bonds": 0}, "structure_from_the_learned_potentials": {"cell_angstrom": [10.5, 10.5, 29.0], "elements": "O O O Si O Si O Si O O O Si Si O Si O Si O O Si O O O Si Si O O O Si Si O Si O Si O Si O Si O Si O O Si O Si O O O O Si O O O O O O O O O O Si O Si O Si O O O O O Si O O O O O Hf O Hf Hf Hf Hf O O O O Hf O O Hf O O Hf O O Hf O O Hf O O O Hf O O O O Hf O Hf Hf O O O Hf O Hf O Hf O Hf O O Hf O O O O O O O O O O Hf Hf O Hf O Hf O O Hf O O O O O O O O Lu O O O B B B O B O Lu Lu Lu", "tags": "00010110010111000001011011011100011010101001101101001010110000110101000111112111221121212222221222112111212122122211121211122221211211212212211211111111111111111111", "positions_angstrom": [[5.747, 2.725, 7.696], [1.735, 3.892, 5.727], [0.318, 4.396, 7.874], [6.348, 2.967, 9.192], [6.294, 5.914, 7.556], [4.702, 3.015, 11.86], [1.798, 4.801, 10.4], [0.259, 4.372, 6.246], [9.318, 0.576, 5.466], [8.521, 2.493, 11.688], [5.131, 6.697, 5.46], [7.393, 6.433, 11.658], [0.526, 5.036, 9.368], [10.349, 3.9, 12.718], [8.843, 1.992, 6.126], [10.344, 5.91, 5.843], [7.461, 5.685, 8.658], [9.013, 8.357, 6.106], [1.593, 8.544, 7.83], [3.794, 8.001, 11.272], [6.5, 4.325, 5.505], [5.017, 8.502, 10.274], [1.784, 1.092, 15.016], [5.953, 2.95, 6.107], [1.113, 8.136, 9.307], [6.582, 4.84, 14.732], [3.918, 0.04, 8.692], [9.768, 4.478, 10.215], [9.164, 3.971, 11.631], [4.085, 8.928, 8.999], [9.634, 3.344, 5.636], [9.035, 6.769, 6.308], [1.346, 0.962, 8.498], [1.992, 5.727, 11.759], [5.811, 1.947, 12.392], [6.416, 5.857, 5.927], [0.218, 9.04, 10.2], [2.049, 9.017, 6.347], [7.066, 1.595, 9.652], [10.226, 0.905, 8.529], [7.121, 6.425, 10.04], [4.352, 7.884, 7.799], [3.193, 3.701, 6.455], [0.632, 6.627, 9.126], [5.478, 5.536, 13.768], [0.735, 9.336, 5.49], [2.736, 8.321, 9.912], [3.46, 6.464, 11.609], [9.304, 1.963, 7.695], [5.767, 1.021, 13.735], [8.743, 6.346, 7.88], [9.842, 10.011, 7.802], [1.912, 4.847, 13.188], [4.4, 3.028, 5.542], [6.007, 6.442, 12.527], [3.531, 5.275, 6.936], [5.242, 3.409, 10.344], [3.222, 2.481, 12.114], [7.236, 1.981, 5.791], [2.794, 10.474, 6.455], [9.833, 9.723, 6.202], [7.792, 6.409, 5.352], [8.241, 1.241, 10.706], [7.859, 10.391, 11.483], [3.943, 6.858, 6.563], [9.691, 1.029, 10.024], [7.516, 4.09, 8.975], [8.005, 4.975, 12.064], [2.828, 7.73, 5.749], [3.059, 2.506, 7.578], [2.815, 0.906, 7.807], [3.565, 9.09, 12.371], [3.771, 7.351, 18.453], [9.352, 2.597, 15.234], [5.258, 8.118, 16.232], [10.266, 10.082, 16.414], [0.464, 5.603, 23.217], [4.472, 6.508, 14.61], [2.306, 3.772, 18.168], [0.233, 1.816, 19.585], [2.215, 8.268, 22.113], [7.463, 5.604, 23.217], [0.598, 2.325, 17.642], [1.983, 8.092, 19.874], [7.464, 6.856, 21.634], [0.856, 6.824, 11.959], [9.213, 8.267, 22.116], [6.565, 2.94, 17.427], [7.462, 4.132, 21.83], [5.71, 3.016, 22.12], [0.462, 9.382, 21.83], [9.212, 4.456, 23.645], [7.465, 0.352, 23.223], [7.461, 1.605, 21.642], [8.754, 9.866, 13.576], [0.463, 0.351, 23.224], [5.718, 9.704, 23.645], [2.213, 4.454, 23.647], [10.497, 4.003, 16.309], [6.335, 5.581, 19.159], [7.466, 9.385, 21.826], [4.216, 4.238, 18.466], [7.59, 7.139, 19.582], [0.275, 10.466, 18.94], [5.708, 1.648, 23.596], [2.296, 5.427, 19.687], [2.211, 6.896, 23.585], [0.452, 6.43, 19.437], [5.713, 6.899, 23.587], [3.962, 5.604, 23.216], [7.471, 3.331, 15.649], [3.96, 4.13, 21.827], [9.211, 9.703, 23.648], [9.215, 1.646, 23.596], [5.383, 8.888, 18.056], [9.346, 8.148, 19.982], [2.751, 9.966, 13.938], [2.21, 1.644, 23.598], [9.596, 9.092, 18.021], [5.71, 4.458, 23.642], [5.094, 2.141, 18.48], [3.277, 1.92, 17.664], [5.733, 8.033, 19.943], [2.211, 3.013, 22.122], [0.463, 6.855, 21.632], [3.963, 6.856, 21.632], [2.216, 9.702, 23.643], [6.655, 1.707, 14.882], [9.216, 6.897, 23.589], [2.063, 3.824, 16.028], [8.956, 5.604, 19.514], [0.463, 1.604, 21.64], [5.664, 0.272, 18.301], [6.029, 3.014, 19.993], [9.211, 3.016, 22.121], [4.25, 5.856, 19.688], [3.96, 1.605, 21.64], [5.716, 8.268, 22.113], [9.087, 2.852, 19.913], [3.965, 0.351, 23.223], [3.968, 9.384, 21.829], [1.956, 2.755, 19.933], [7.662, 4.015, 18.989], [0.463, 4.131, 21.83], [4.682, 4.22, 13.1], [8.304, 7.63, 12.08], [6.38, 10.075, 13.337], [7.558, 8.483, 18.011], [0.224, 7.577, 17.819], [0.592, 4.938, 17.998], [3.213, 8.497, 15.133], [10.138, 8.549, 12.135], [8.594, 4.286, 17.132], [0.889, 9.792, 13.377], [3.123, 9.511, 18.198], [0.533, 4.741, 13.556], [4.337, 7.698, 15.33], [2.845, 8.351, 18.859], [4.222, 0.964, 14.252], [7.658, 10.046, 12.818], [0.026, 5.197, 14.697], [1.77, 0.468, 17.176], [10.099, 0.59, 14.63], [2.918, 2.889, 14.246]]}, "structure_after_r2SCAN": {"cell_angstrom": [10.5, 10.5, 29.0], "elements": "O O O Si O Si O Si O O O Si Si O Si O Si O O Si O O O Si Si O O O Si Si O Si O Si O Si O Si O Si O O Si O Si O O O O Si O O O O O O O O O O Si O Si O Si O O O O O Si O O O O O Hf O Hf Hf Hf Hf O O O O Hf O O Hf O O Hf O O Hf O O Hf O O O Hf O O O O Hf O Hf Hf O O O Hf O Hf O Hf O Hf O O Hf O O O O O O O O O O Hf Hf O Hf O Hf O O Hf O O O O O O O O Lu O O O B B B O B O Lu Lu Lu", "tags": "00010110010111000001011011011100011010101001101101001010110000110101000111112111221121212222221222112111212122122211121211122221211211212212211211111111111111111111", "positions_angstrom": [[5.747, 2.725, 7.696], [1.735, 3.892, 5.727], [0.318, 4.396, 7.874], [6.376, 2.958, 9.184], [6.294, 5.914, 7.556], [4.874, 3.055, 11.88], [1.862, 4.747, 10.333], [0.259, 4.372, 6.246], [9.318, 0.576, 5.466], [8.611, 2.533, 11.681], [5.131, 6.697, 5.46], [7.504, 6.481, 11.636], [0.568, 5.036, 9.354], [10.433, 3.993, 12.69], [8.843, 1.992, 6.126], [10.344, 5.91, 5.843], [7.461, 5.685, 8.658], [9.013, 8.357, 6.106], [1.593, 8.544, 7.83], [3.943, 7.916, 11.23], [6.5, 4.325, 5.505], [5.104, 8.501, 10.211], [2.055, 1.151, 14.957], [5.953, 2.95, 6.107], [1.182, 8.125, 9.325], [6.815, 4.973, 14.734], [3.918, 0.04, 8.692], [9.797, 4.531, 10.204], [9.232, 4.018, 11.63], [4.119, 8.936, 8.989], [9.634, 3.344, 5.636], [9.035, 6.769, 6.308], [1.346, 0.962, 8.498], [2.148, 5.659, 11.684], [5.985, 1.96, 12.354], [6.416, 5.857, 5.927], [0.312, 9.051, 10.223], [2.049, 9.017, 6.347], [7.115, 1.6, 9.648], [10.226, 0.905, 8.529], [7.155, 6.444, 10.036], [4.352, 7.884, 7.799], [3.193, 3.701, 6.455], [0.688, 6.625, 9.118], [5.674, 5.617, 13.782], [0.735, 9.336, 5.49], [2.806, 8.305, 9.922], [3.632, 6.357, 11.474], [9.304, 1.963, 7.695], [6.01, 1.114, 13.751], [8.743, 6.346, 7.88], [9.842, 10.011, 7.802], [2.076, 4.794, 13.114], [4.4, 3.028, 5.542], [6.141, 6.565, 12.536], [3.531, 5.275, 6.936], [5.311, 3.435, 10.338], [3.405, 2.516, 12.149], [7.236, 1.981, 5.791], [2.794, 10.474, 6.455], [9.833, 9.723, 6.202], [7.792, 6.409, 5.352], [8.287, 1.276, 10.718], [7.911, 10.44, 11.507], [3.943, 6.858, 6.563], [9.728, 1.042, 10.026], [7.516, 4.09, 8.975], [8.048, 4.999, 12.053], [2.828, 7.73, 5.749], [3.059, 2.506, 7.578], [2.815, 0.906, 7.807], [3.776, 8.948, 12.392], [4.236, 7.395, 18.379], [9.645, 2.636, 15.245], [5.594, 8.207, 16.122], [10.639, 10.112, 16.345], [0.924, 5.637, 23.138], [4.641, 6.567, 14.619], [2.728, 3.828, 18.104], [0.679, 1.827, 19.518], [2.674, 8.301, 22.033], [7.922, 5.638, 23.138], [1.008, 2.35, 17.571], [2.444, 8.128, 19.802], [7.924, 6.89, 21.554], [1.069, 6.808, 11.912], [9.673, 8.301, 22.036], [6.981, 2.985, 17.385], [7.921, 4.166, 21.75], [6.17, 3.05, 22.04], [0.922, 9.416, 21.75], [9.671, 4.49, 23.565], [7.924, 0.385, 23.144], [7.921, 1.639, 21.562], [9.022, 9.923, 13.511], [0.923, 0.384, 23.144], [6.177, 9.738, 23.565], [2.673, 4.487, 23.567], [10.835, 4.023, 16.325], [6.765, 5.618, 19.133], [7.925, 9.418, 21.746], [4.65, 4.27, 18.393], [8.018, 7.18, 19.508], [0.73, 10.486, 18.855], [6.168, 1.682, 23.516], [2.739, 5.472, 19.6], [2.671, 6.93, 23.505], [0.883, 6.468, 19.377], [6.172, 6.932, 23.507], [4.421, 5.637, 23.136], [7.796, 3.478, 15.617], [4.419, 4.164, 21.747], [9.671, 9.736, 23.568], [9.674, 1.68, 23.516], [5.841, 8.941, 17.957], [9.782, 8.197, 19.897], [3.025, 9.989, 13.883], [2.67, 1.677, 23.518], [10.026, 9.105, 17.957], [6.17, 4.492, 23.562], [5.5, 2.183, 18.417], [3.696, 1.972, 17.53], [6.186, 8.105, 19.862], [2.67, 3.047, 22.042], [0.922, 6.889, 21.552], [4.423, 6.89, 21.552], [2.675, 9.735, 23.563], [6.878, 1.92, 14.822], [9.675, 6.93, 23.51], [2.402, 3.928, 15.993], [9.382, 5.649, 19.475], [0.922, 1.637, 21.56], [6.107, 0.329, 18.161], [6.465, 3.039, 19.924], [9.671, 3.049, 22.041], [4.688, 5.893, 19.62], [4.42, 1.638, 21.56], [6.175, 8.301, 22.033], [9.548, 2.884, 19.83], [4.425, 0.384, 23.143], [4.427, 9.417, 21.749], [2.403, 2.776, 19.843], [8.091, 4.053, 18.964], [0.923, 4.164, 21.75], [4.925, 4.273, 13.098], [8.496, 7.633, 12.007], [6.642, 10.15, 13.482], [7.986, 8.504, 17.911], [0.673, 7.608, 17.746], [0.968, 4.94, 18.002], [3.469, 8.607, 15.171], [10.349, 8.535, 12.184], [8.944, 4.421, 17.079], [1.164, 9.817, 13.339], [3.583, 9.569, 18.155], [0.707, 4.755, 13.522], [4.594, 7.781, 15.317], [3.315, 8.394, 18.796], [4.476, 0.984, 14.26], [7.864, 10.104, 12.849], [0.277, 5.206, 14.694], [2.194, 0.483, 17.107], [10.4, 0.647, 14.601], [3.182, 2.92, 14.282]]}, "run_times": ["melt and quench of 2 cells with the learned potential PET-MAD, 64 runs (164 atoms): 3,859 to 5,714 s each on 4 vCPUs (AMD EPYC, Intel Xeon).", "r²SCAN relaxation, 127 runs (164 atoms): 118 to 786 s each on 16 vCPUs (AMD EPYC, Intel Xeon).", "HSE06 single point, 4 runs (164 atoms): 453 to 815 s each on 16 vCPUs (AMD EPYC, Intel Xeon)."]}